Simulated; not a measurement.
{"material": "amorphous SiO₂/largely crystalline HfO₂ with an oxide layer of 50% Mg and 50% Th", "family": "dipole layers between amorphous silica and largely crystalline hafnia", "design": {"dopant": "Th", "codopant": "Mg", "share": 50}, "added_cations_1e14_per_cm2": {"Mg": 3.63, "Th": 3.63}, "method": "Learned potentials made this structure. NEP89 quenched the two films, and PET-MAD relaxed them, and then, with every mass set to 25 u, melted the middle of the stack at 5000 K, held it at 3200 K for 4.5 ps, cooled it to 1400 K in 9 ps and then to 100 K, and relaxed it. r²SCAN at 500 eV (PAW, Γ point, dipole correction) then relaxed it for up to 12 steps, towards 0.12 eV/Å. Atoms tagged 0 stayed where the potentials put them, and those tagged 2 moved as one body. The undoped stacks' and crystalline oxides' values were calculated beforehand in the DFT code, with the same PAW files. A threshold shift is the vacuum step of a blank, which is the same stack with a layer of HfO₂, less this stack's.", "check_against_measurements": "This method missed its check: for six elements, differences between mean shifts were 0.32 V off, where 0.25 was allowed and predicting no change gives 0.44. That supports a large change's direction, and not its size. The other quantities are unchecked. No measured shift was compared for Th.", "limits": "There is no silicon channel, gate metal or fixed charge, and the layer was put at the interface by hand. The potentials have no explicit long-range electrostatics. PET-MAD's energies favour large dipoles more than r²SCAN's do, so it probably exaggerates differences between layers. The slab's free faces can set its gap. The melt's height is fixed by an assumed volume for each oxide, which the added thickness mostly repeats.", "note": "This is one small glass. Its step scatters from glass to glass by 0.6 to 1.2 V, depending on the layer, so only the mean of many is a prediction. A state's shares are as the DFT code divides it among the atoms, and another division would give other shares.", "zero_of_the_shifts": "The blank only adds HfO₂ to HfO₂, which should shift nothing, yet its vacuum step lies 0.26 ± 0.05 V from that of the stack with no layer, for an unknown cause. So the zero of these shifts is unsure by about that much, and those from the blank were mostly more negative than the measured ones.", "threshold_shift_of_all_cells_V": {"mean": -0.279, "standard_error": 0.066, "cells": 128, "mean_from_the_stack_with_no_layer": -0.014}, "r2SCAN": {"vacuum_step_hafnia_less_silica_eV": -1.83, "slab_gap_eV": 3.534, "highest_filled_state_shares": {"O": 0.95, "Si": 0.03, "Hf": 0.0, "Mg": 0.01, "Th": 0.01}, "lowest_empty_state_shares": {"O": 0.39, "Si": 0.0, "Hf": 0.6, "Mg": 0.0, "Th": 0.0}, "threshold_shift_V": 0.814, "largest_force_left_eV_per_angstrom": 0.091, "dopants": {"Mg": {"effective_coordination_number": 4.78, "oxygen_bond_angstrom": 2.039, "share_of_its_oxygens_on_Si": 0.28, "share_of_its_oxygens_on_Hf": 0.67}, "Th": {"effective_coordination_number": 5.46, "oxygen_bond_angstrom": 2.329, "share_of_its_oxygens_on_Si": 0.4, "share_of_its_oxygens_on_Hf": 0.55}}, "Si_O_Si_bridges": 42, "oxygens_on_one_Si": 12, "O_O_bonds": 0}, "structure_from_the_learned_potentials": {"cell_angstrom": [10.5, 10.5, 29.0], "elements": "O Si O O O Si Si Si Si O O Si O O O O Si O O O O O O Si O Si O O O O O Si O O O O Si O O Si O O Si O Si Si O O O Si Si Si Si O Si Si O Si O O O Si Si O O O O O O O O O O Hf O O O Hf Hf Hf O O O Hf O O O O Hf Hf Hf Hf O Hf Hf O O O O O Hf Hf O O O Hf Hf Hf O O O O O O O Hf O O O O O O O Hf O O Hf Hf Hf O O Hf O O O O Hf O O O O O O Hf O O O Mg O O Mg O Mg Th Th Mg O Th O O Th O O O", "tags": "10011101111111000001100011010111011110101011100001010001110100000111000122221112212121111111212211222121222122221112111221121212211122112211221211111111111111111111", "positions_angstrom": [[5.088, 9.297, 12.556], [4.524, 10.298, 5.968], [1.972, 4.996, 6.514], [3.496, 0.093, 10.019], [3.183, 8.391, 14.484], [1.707, 2.218, 11.744], [3.104, 3.962, 7.085], [0.432, 5.262, 16.276], [5.845, 8.755, 11.241], [1.103, 8.888, 10.043], [10.031, 4.906, 12.45], [0.968, 9.908, 11.306], [4.266, 2.574, 9.893], [7.502, 2.682, 10.268], [4.598, 0.019, 7.606], [3.506, 0.895, 5.305], [0.924, 6.164, 6.98], [7.426, 4.479, 6.362], [9.435, 8.549, 8.678], [1.03, 7.125, 13.082], [7.434, 9.06, 11.361], [1.912, 10.171, 6.91], [0.801, 6.593, 8.549], [9.848, 1.529, 6.313], [0.659, 9.118, 14.812], [10.09, 6.528, 12.423], [3.828, 8.836, 5.744], [7.355, 8.931, 14.502], [4.62, 3.964, 6.418], [0.755, 2.433, 12.992], [4.291, 4.958, 11.009], [0.087, 7.707, 9.521], [3.237, 8.404, 8.263], [8.162, 1.029, 12.221], [5.57, 5.454, 13.333], [1.991, 5.381, 15.814], [4.172, 1.294, 10.872], [7.57, 10.186, 7.562], [5.708, 1.006, 11.28], [2.565, 8.672, 6.788], [6.765, 3.024, 12.797], [9.697, 3.078, 6.719], [6.95, 1.979, 11.621], [5.67, 7.164, 11.554], [5.639, 5.544, 11.711], [2.15, 1.126, 6.188], [9.974, 0.565, 7.626], [9.91, 5.659, 6.596], [6.497, 2.114, 6.949], [3.442, 3.964, 10.056], [7.138, 0.727, 6.378], [8.57, 10.179, 11.387], [8.919, 4.444, 7.067], [8.658, 4.427, 8.686], [4.135, 9.626, 8.891], [7.337, 4.153, 9.609], [5.381, 8.986, 9.709], [1.699, 8.471, 13.745], [6.092, 4.233, 8.564], [1.092, 0.966, 10.87], [2.488, 2.455, 7.084], [8.942, 10.105, 8.444], [6.124, 3.7, 7.02], [1.508, 7.546, 6.306], [8.492, 1.073, 5.533], [6.971, 5.108, 10.86], [8.745, 0.249, 9.888], [10.021, 6.96, 10.829], [3.309, 4.565, 8.55], [6.03, 0.002, 5.432], [0.724, 1.404, 5.456], [2.03, 3.523, 10.779], [3.627, 2.751, 21.877], [5.377, 3.868, 22.158], [0.13, 5.278, 21.676], [5.37, 5.239, 23.627], [3.518, 9.337, 17.901], [7.094, 0.131, 19.475], [7.122, 5.242, 19.561], [7.13, 1.285, 23.268], [7.128, 0.028, 21.686], [8.746, 1.242, 19.479], [1.876, 10.488, 23.64], [5.332, 2.712, 18.16], [7.125, 8.002, 21.869], [5.249, 9.275, 19.936], [1.862, 4.499, 20.069], [10.117, 6.65, 16.409], [3.63, 0.141, 19.537], [5.168, 8.113, 17.956], [0.032, 5.294, 19.57], [1.918, 2.41, 17.691], [3.616, 5.279, 21.676], [7.255, 10.246, 15.988], [8.881, 3.866, 22.161], [8.874, 5.241, 23.628], [1.973, 9.422, 20.104], [5.284, 4.022, 19.993], [8.883, 10.489, 23.638], [5.378, 10.489, 23.641], [5.375, 9.119, 22.168], [3.712, 5.348, 19.635], [3.624, 0.027, 21.684], [5.354, 9.214, 16.132], [0.13, 2.752, 21.879], [3.621, 6.53, 23.262], [1.878, 3.869, 22.165], [0.093, 0.33, 19.522], [0.129, 0.029, 21.68], [0.124, 8.003, 21.872], [5.381, 2.432, 23.687], [1.87, 7.682, 23.691], [8.894, 4.135, 20.041], [6.91, 4.011, 18.007], [8.865, 1.086, 15.639], [3.629, 1.282, 23.268], [5.39, 1.348, 19.706], [8.543, 6.395, 18.852], [5.556, 6.515, 19.278], [1.88, 2.431, 23.695], [5.375, 7.679, 23.69], [10.231, 4.061, 15.452], [0.084, 1.634, 17.824], [7.122, 6.532, 23.257], [0.485, 4.377, 17.754], [7.12, 5.278, 21.672], [3.827, 5.287, 16.488], [8.876, 9.12, 22.164], [0.13, 1.28, 23.268], [0.487, 7.105, 19.035], [3.269, 6.673, 18.172], [9.35, 8.126, 18.164], [7.132, 2.753, 21.874], [8.871, 7.682, 23.688], [8.971, 9.136, 16.473], [5.633, 1.054, 15.053], [1.873, 9.12, 22.165], [3.623, 8.002, 21.878], [3.792, 1.403, 17.68], [7.037, 9.108, 18.037], [1.874, 5.24, 23.638], [8.879, 2.432, 23.694], [8.988, 9.245, 19.913], [0.123, 6.534, 23.261], [1.944, 1.454, 19.481], [5.218, 6.69, 16.333], [3.241, 1.675, 12.159], [0.074, 0.01, 16.152], [8.903, 7.036, 13.35], [1.976, 9.531, 12.51], [5.981, 3.056, 14.595], [3.492, 3.999, 18.112], [1.941, 8.251, 18.49], [8.714, 2.811, 17.134], [3.724, 0.15, 15.506], [9.397, 8.029, 14.892], [6.811, 1.292, 17.592], [5.584, 7.716, 14.112], [0.438, 9.539, 17.992], [7.74, 3.501, 15.28], [9.237, 3.257, 13.567], [9.974, 9.659, 11.948], [4.804, 3.62, 16.071], [1.836, 1.275, 16.029]]}, "structure_after_r2SCAN": {"cell_angstrom": [10.5, 10.5, 29.0], "elements": "O Si O O O Si Si Si Si O O Si O O O O Si O O O O O O Si O Si O O O O O Si O O O O Si O O Si O O Si O Si Si O O O Si Si Si Si O Si Si O Si O O O Si Si O O O O O O O O O O Hf O O O Hf Hf Hf O O O Hf O O O O Hf Hf Hf Hf O Hf Hf O O O O O Hf Hf O O O Hf Hf Hf O O O O O O O Hf O O O O O O O Hf O O Hf Hf Hf O O Hf O O O O Hf O O O O O O Hf O O O Mg O O Mg O Mg Th Th Mg O Th O O Th O O O", "tags": "10011101111111000001100011010111011110101011100001010001110100000111000122221112212121111111212211222121222122221112111221121212211122112211221211111111111111111111", "positions_angstrom": [[5.064, 9.3, 12.458], [4.524, 10.298, 5.968], [1.972, 4.996, 6.514], [3.489, 0.07, 10.027], [3.205, 8.344, 14.401], [1.706, 2.216, 11.725], [3.104, 3.962, 7.085], [0.371, 5.447, 16.064], [5.864, 8.737, 11.175], [1.102, 8.894, 10.029], [10.041, 4.92, 12.385], [0.973, 9.92, 11.277], [4.256, 2.558, 9.88], [7.499, 2.649, 10.198], [4.598, 0.019, 7.606], [3.506, 0.895, 5.305], [0.924, 6.164, 6.98], [7.426, 4.479, 6.362], [9.435, 8.549, 8.678], [1.008, 7.152, 13.032], [7.449, 9.036, 11.318], [1.912, 10.171, 6.91], [0.801, 6.593, 8.549], [9.848, 1.529, 6.313], [0.706, 9.197, 14.734], [10.066, 6.534, 12.386], [3.828, 8.836, 5.744], [7.353, 9.134, 14.304], [4.62, 3.964, 6.418], [0.755, 2.412, 12.97], [4.313, 4.943, 10.992], [0.085, 7.712, 9.509], [3.237, 8.404, 8.263], [8.122, 1.011, 12.197], [5.573, 5.418, 13.308], [1.918, 5.571, 15.566], [4.168, 1.28, 10.857], [7.57, 10.186, 7.562], [5.703, 0.986, 11.238], [2.565, 8.672, 6.788], [6.756, 3.074, 12.662], [9.697, 3.078, 6.719], [6.94, 1.967, 11.554], [5.684, 7.149, 11.527], [5.664, 5.527, 11.682], [2.15, 1.126, 6.188], [9.974, 0.565, 7.626], [9.91, 5.659, 6.596], [6.497, 2.114, 6.949], [3.448, 3.957, 10.045], [7.138, 0.727, 6.378], [8.574, 10.168, 11.376], [8.919, 4.444, 7.067], [8.658, 4.427, 8.686], [4.135, 9.626, 8.891], [7.342, 4.14, 9.589], [5.409, 8.972, 9.651], [1.718, 8.475, 13.689], [6.092, 4.233, 8.564], [1.106, 0.975, 10.83], [2.488, 2.455, 7.084], [8.942, 10.105, 8.444], [6.124, 3.7, 7.02], [1.508, 7.546, 6.306], [8.492, 1.073, 5.533], [7.0, 5.111, 10.836], [8.764, 0.251, 9.889], [9.989, 6.985, 10.804], [3.309, 4.565, 8.55], [6.03, 0.002, 5.432], [0.724, 1.404, 5.456], [2.044, 3.525, 10.782], [3.545, 3.084, 21.64], [5.295, 4.2, 21.921], [0.048, 5.61, 21.439], [5.288, 5.571, 23.39], [3.46, 9.586, 17.68], [7.026, 0.426, 19.234], [7.027, 5.531, 19.319], [7.048, 1.617, 23.03], [7.046, 0.36, 21.449], [8.686, 1.539, 19.214], [1.794, 10.821, 23.402], [5.248, 2.977, 17.916], [7.043, 8.334, 21.632], [5.186, 9.57, 19.707], [1.777, 4.801, 19.857], [10.041, 6.816, 16.193], [3.56, 0.422, 19.276], [5.113, 8.395, 17.759], [-0.045, 5.596, 19.331], [1.881, 2.647, 17.383], [3.534, 5.611, 21.439], [7.194, 10.51, 15.715], [8.799, 4.199, 21.924], [8.792, 5.574, 23.391], [1.892, 9.724, 19.865], [5.198, 4.314, 19.768], [8.801, 10.821, 23.401], [5.296, 10.822, 23.404], [5.293, 9.452, 21.931], [3.622, 5.621, 19.4], [3.542, 0.36, 21.447], [5.325, 9.455, 15.898], [0.048, 3.084, 21.642], [3.539, 6.862, 23.025], [1.796, 4.201, 21.928], [0.056, 0.635, 19.272], [0.047, 0.362, 21.443], [0.042, 8.336, 21.634], [5.299, 2.764, 23.45], [1.788, 8.014, 23.454], [8.811, 4.441, 19.802], [6.821, 4.274, 17.793], [8.846, 1.347, 15.384], [3.547, 1.615, 23.03], [5.304, 1.634, 19.473], [8.426, 6.688, 18.591], [5.454, 6.807, 19.089], [1.798, 2.764, 23.458], [5.293, 8.012, 23.452], [10.22, 4.166, 15.318], [0.052, 1.905, 17.573], [7.04, 6.864, 23.02], [0.458, 4.646, 17.571], [7.038, 5.61, 21.435], [3.735, 5.554, 16.276], [8.794, 9.452, 21.927], [0.048, 1.613, 23.031], [0.379, 7.417, 18.845], [3.162, 6.928, 17.932], [9.232, 8.437, 17.984], [7.05, 3.085, 21.637], [8.789, 8.014, 23.451], [8.92, 9.384, 16.253], [5.619, 1.3, 14.828], [1.791, 9.452, 21.928], [3.541, 8.335, 21.64], [3.749, 1.646, 17.396], [6.988, 9.371, 17.837], [1.792, 5.572, 23.401], [8.797, 2.765, 23.457], [8.891, 9.564, 19.706], [0.041, 6.866, 23.024], [1.906, 1.745, 19.205], [5.216, 6.899, 16.21], [3.246, 1.662, 12.16], [0.041, 0.216, 15.91], [8.872, 7.071, 13.289], [2.008, 9.549, 12.464], [5.916, 3.475, 14.378], [3.41, 4.26, 17.89], [1.85, 8.525, 18.241], [8.636, 3.052, 16.985], [3.699, 0.357, 15.179], [9.379, 8.177, 14.745], [6.756, 1.555, 17.371], [5.635, 7.796, 14.034], [0.354, 9.82, 17.78], [7.691, 3.748, 15.141], [9.202, 3.26, 13.491], [9.987, 9.69, 11.957], [4.703, 3.885, 15.868], [1.812, 1.443, 15.776]]}, "run_times": ["melt and quench of 2 cells with the learned potential PET-MAD, 64 runs (164 atoms): 2,047 to 6,307 s each on 4 vCPUs (AMD EPYC, Intel Xeon).", "r²SCAN relaxation, 128 runs (164 atoms): 174 to 1,179 s each on 16 vCPUs (AMD EPYC, Intel Xeon).", "HSE06 single point, 4 runs (164 atoms): 700 to 747 s each on 16 vCPUs (AMD EPYC)."]}